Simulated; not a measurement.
{"material": "amorphous Si₈₀H₁₅C₅ at 2.215 g/cm³", "family": "covalent amorphous films", "design": {"base": "Si", "second": "C", "second_percent": 5, "third": "H", "third_percent": 15, "fourth": null, "fourth_percent": 0, "packing": 97}, "nominal_atomic_percent": {"C": 5.0, "H": 15.0, "Si": 80.0}, "method": "One cell of this glass, which learned potentials quenched from the melt and DFT then relaxed. One cell's values scatter about the glass's. Springs hindered gas molecules from forming while it was hot, and where there is Si they also hinder any O from bonding to C or H. The density is an input. So fast a quench leaves far more dangling bonds than a real film has, and the composition may really crystallise or unmix. VASP then calculated the cells in r²SCAN+rVV10 at one k-point, without spin. A cell counts as relaxed if no force is over 0.15 eV/Å. A learned potential proposes how the ions follow a strain or a field, and directions in which it slides are pinned. That can leave one cell's modulus a fifth too high. The moduli are Voigt's averages, an upper bound. Neighbours are counted within 0.4 Å of the sum of their covalent radii but not across four-membered rings, and their means are over the atoms other than hydrogen. The mean bond length averages each kind of bond's median, and leaves out bonds to hydrogen. The formation energy is from the elements' crystals and molecules, whose runs had their own cutoff and k-meshes, with no correction. The electrons' responses are plain r²SCAN's. The spectrum is of independent electrons on a finer mesh, with the empty bands raised by HSE06's shift. The index is at 633 nm, from ε∞ in a finite field, with that spectrum's dispersion. A defect's absorption can pull a cell's index below √ε∞.", "check_against_measurements": {"summary": "Against measurements on deposited films, at their measured densities, this method's mean error, and its root-mean-square error in a change, were: Young's modulus 15% high and 31% (9 cases, and 4 with no value); index 31% high and 76% (10 cases, and 7 with no value); dielectric constant κ 4% low and 23% (13 cases, and 1 with no value). Over amorphous materials of all sorts, they were 1% high and 2% for 50 bond lengths, and 1% high and 13% for 53 coordination numbers. The index did no better than predicting no change. No formation energy or thermal conductivity was compared.", "properties": {"Young's modulus": {"bar": "missed, with an error in a change of 31%, against a bar of 22% and 143% for predicting no change", "least_change_taken_as_resolved": "37%"}, "dielectric constant κ": {"bar": "missed, with an error in a change of 23%, against a bar of 15% and 40% for predicting no change", "least_change_taken_as_resolved": "27%"}, "mean bond length": {"bar": "missed, with an error in a change of 2.7% among films, against a bar of 2% and 22% for predicting no change", "least_change_taken_as_resolved": "4%"}, "mean coordination number": {"bar": "missed, with an error in a change of 13% (15% among films), against a bar of 10% and 69% for predicting no change", "least_change_taken_as_resolved": "17%"}}, "failed": {"refractive index": "an error in a change of 76%, against a bar of 3.5% and 18% for predicting no change"}}, "atoms_in_the_cell": {"C": 6, "H": 16, "Si": 88}, "density_g_per_cm3": 2.215, "youngs_modulus_gpa": 99.096, "mean_coordination": 3.957, "mean_bond_length_angstrom": 2.305, "formation_energy_ev_per_atom": 0.231, "pressure_gpa": 2.375, "bulk_modulus_gpa": 67.099, "shear_modulus_gpa": 39.516, "hse06_gap_between_levels_at_gamma_ev": 0.591, "failures": ["It gave no response to a field. Its ε∞ was very uneven or far too large, as a level in the gap can make it, and is left out."], "structure_from_the_learned_potential": {"cubic_cell_side_angstrom": 12.427, "positions_angstrom": {"C": [[11.654, 9.881, 10.252], [2.494, 8.123, 3.069], [10.611, 11.079, 5.608], [3.181, 9.108, 2.464], [2.774, 8.789, 11.834], [9.333, 7.717, 4.314]], "H": [[10.469, 11.876, 4.876], [3.287, 10.052, 3.002], [0.17, 8.73, 5.237], [2.274, 10.083, 5.275], [11.661, 12.139, 0.958], [2.079, 8.34, 4.052], [9.641, 10.631, 5.811], [11.257, 10.33, 5.151], [10.001, 8.121, 5.084], [1.94, 9.375, 12.23], [7.58, 9.808, 4.409], [0.796, 12.129, 2.948], [12.038, 9.348, 1.785], [12.414, 9.704, 11.023], [1.778, 11.555, 12.141], [9.63, 10.197, 3.208]], "Si": [[9.441, 4.881, 10.066], [1.524, 0.114, 9.259], [5.843, 7.422, 1.144], [3.719, 0.512, 4.103], [7.475, 7.889, 9.229], [11.907, 5.838, 4.573], [12.341, 7.536, 6.095], [9.459, 2.998, 11.392], [5.966, 3.493, 11.848], [2.344, 3.449, 7.639], [2.102, 9.471, 8.31], [8.581, 9.186, 3.508], [2.08, 7.151, 11.334], [4.967, 8.672, 6.45], [3.423, 9.667, 10.29], [4.635, 0.254, 11.837], [8.765, 11.103, 9.383], [6.587, 2.907, 5.713], [0.129, 3.423, 8.289], [0.997, 2.812, 2.846], [7.568, 1.79, 11.798], [10.445, 7.913, 7.491], [5.554, 5.846, 2.851], [1.508, 4.845, 4.005], [10.984, 2.791, 2.802], [7.013, 11.093, 1.576], [5.349, 5.747, 12.045], [1.401, 0.743, 3.832], [4.947, 5.445, 6.608], [4.168, 12.378, 6.285], [8.485, 0.425, 1.124], [5.864, 12.301, 3.281], [1.731, 7.291, 7.592], [11.75, 5.015, 9.762], [12.311, 4.668, 12.031], [5.783, 9.467, 10.326], [1.702, 3.321, 11.46], [3.198, 4.28, 5.586], [7.684, 8.826, 1.461], [2.731, 11.797, 11.007], [6.45, 12.085, 5.575], [11.486, 11.789, 7.109], [3.207, 3.985, 9.747], [10.823, 1.31, 10.67], [10.492, 12.285, 0.042], [0.475, 1.936, 10.078], [10.017, 0.454, 8.638], [2.638, 3.131, 1.139], [8.549, 6.535, 7.466], [9.19, 7.162, 10.658], [3.234, 10.241, 6.41], [8.909, 1.667, 3.091], [7.38, 4.268, 2.606], [0.173, 10.674, 8.802], [5.272, 2.949, 9.673], [6.002, 2.244, 2.678], [0.61, 6.908, 9.553], [8.157, 1.235, 5.389], [2.13, 6.418, 2.386], [4.042, 8.945, 0.81], [11.382, 8.08, 1.342], [8.51, 4.268, 8.037], [10.562, 3.997, 4.776], [4.656, 2.103, 0.787], [6.086, 0.839, 10.145], [11.458, 2.618, 6.423], [8.664, 9.398, 7.846], [10.47, 3.907, 0.822], [0.568, 0.833, 6.047], [10.099, 10.431, 11.166], [9.492, 8.561, 0.035], [6.485, 11.242, 9.028], [5.459, 10.611, 12.421], [3.903, 6.157, 10.239], [0.629, 6.586, 0.629], [2.49, 1.129, 7.419], [8.207, 4.433, 4.772], [5.733, 6.92, 4.975], [8.025, 6.707, 5.225], [6.248, 3.873, 7.786], [11.143, 8.149, 9.667], [9.031, 5.598, 1.51], [4.58, 2.681, 4.503], [10.387, 6.792, 3.049], [6.712, 10.202, 6.881], [4.073, 7.042, 8.007], [9.347, 2.135, 7.219], [3.811, 5.206, 1.401]]}}, "structure_relaxed_by_dft": {"cubic_cell_side_angstrom": 12.427, "positions_angstrom": {"C": [[11.622, 9.916, 10.272], [2.477, 8.131, 3.062], [10.589, 10.999, 5.643], [3.183, 9.114, 2.463], [2.766, 8.808, 11.817], [9.336, 7.718, 4.336]], "H": [[10.574, 11.737, 4.831], [3.315, 10.049, 3.021], [0.123, 8.699, 5.265], [2.248, 10.129, 5.267], [11.692, 12.191, 0.92], [2.068, 8.342, 4.056], [9.554, 10.71, 5.838], [11.145, 10.13, 5.282], [10.002, 8.104, 5.124], [1.937, 9.419, 12.205], [7.607, 9.845, 4.458], [0.798, 12.144, 2.92], [12.084, 9.381, 1.776], [12.388, 9.746, 11.047], [1.788, 11.533, 12.083], [9.633, 10.209, 3.199]], "Si": [[9.445, 4.901, 10.073], [1.526, 0.127, 9.235], [5.843, 7.466, 1.133], [3.733, 0.532, 4.075], [7.507, 7.941, 9.256], [11.892, 5.822, 4.592], [12.307, 7.507, 6.134], [9.438, 2.99, 11.34], [5.965, 3.522, 11.841], [2.349, 3.452, 7.611], [2.058, 9.472, 8.294], [8.591, 9.199, 3.547], [2.073, 7.155, 11.357], [4.934, 8.67, 6.462], [3.418, 9.652, 10.24], [4.646, 0.256, 11.811], [8.776, 11.126, 9.349], [6.57, 2.876, 5.709], [0.132, 3.469, 8.253], [1.008, 2.834, 2.863], [7.555, 1.816, 11.806], [10.423, 7.863, 7.541], [5.517, 5.9, 2.846], [1.503, 4.865, 4.014], [11.017, 2.767, 2.815], [7.041, 11.139, 1.547], [5.311, 5.774, 12.049], [1.405, 0.736, 3.826], [4.944, 5.431, 6.601], [4.178, 12.382, 6.263], [8.512, 0.496, 1.174], [5.887, 12.346, 3.258], [1.682, 7.278, 7.622], [11.746, 5.021, 9.763], [12.32, 4.651, 12.02], [5.778, 9.51, 10.278], [1.705, 3.31, 11.44], [3.198, 4.279, 5.562], [7.681, 8.871, 1.498], [2.751, 11.802, 10.962], [6.473, 12.081, 5.553], [11.486, 11.763, 7.099], [3.188, 3.985, 9.725], [10.824, 1.32, 10.632], [10.491, 12.337, 0.044], [0.468, 1.952, 10.033], [10.025, 0.463, 8.609], [2.628, 3.115, 1.126], [8.478, 6.521, 7.483], [9.192, 7.174, 10.715], [3.211, 10.257, 6.407], [9.455, 1.047, 3.272], [7.291, 4.337, 2.609], [0.156, 10.694, 8.82], [5.25, 2.961, 9.682], [6.014, 2.273, 2.611], [0.584, 6.922, 9.603], [8.189, 1.251, 5.356], [2.102, 6.429, 2.369], [4.029, 8.969, 0.798], [11.384, 8.133, 1.34], [8.487, 4.255, 8.06], [10.529, 3.979, 4.767], [4.646, 2.108, 0.764], [6.102, 0.861, 10.127], [11.454, 2.618, 6.412], [8.697, 9.413, 7.825], [10.497, 3.806, 0.772], [0.555, 0.832, 6.037], [10.062, 10.48, 11.178], [9.481, 8.616, 0.065], [6.507, 11.287, 8.993], [5.467, 10.628, 12.416], [3.871, 6.151, 10.22], [0.582, 6.583, 0.624], [2.505, 1.135, 7.397], [8.182, 4.403, 4.769], [5.728, 6.933, 4.987], [8.024, 6.683, 5.222], [6.232, 3.846, 7.783], [11.122, 8.164, 9.715], [9.154, 5.422, 1.676], [4.598, 2.713, 4.441], [10.443, 6.847, 3.068], [6.711, 10.187, 6.873], [4.011, 7.012, 7.977], [9.342, 2.14, 7.213], [3.783, 5.211, 1.39]]}}, "run_times": ["melt and quenches on learned NEPs in LAMMPS, and an anneal on PET-MAD-S 1.6, 6 runs (110 to 115 atoms): 5,426 to 6,006 s each on 4 vCPUs (AMD EPYC).", "r²SCAN+rVV10 relaxation in VASP, 6 runs (110 to 115 atoms): 467 to 997 s each on 16 vCPUs (AMD EPYC, Intel Xeon).", "r²SCAN response to a field in VASP, 4 runs (110 to 115 atoms): 1,553 to 2,726 s each on 16 vCPUs (AMD EPYC).", "r²SCAN+rVV10 force constants in VASP, 4 runs (110 to 115 atoms): 657 to 1,282 s each on 16 vCPUs (AMD EPYC).", "r²SCAN+rVV10 elastic constants in VASP, 6 runs (110 to 115 atoms): 757 to 1,600 s each on 16 vCPUs (AMD EPYC, Intel Xeon).", "HSE06 levels in VASP, 4 runs (110 to 115 atoms): 99 to 153 s each on 16 vCPUs (AMD EPYC, Intel Xeon).", "r²SCAN optical spectrum in VASP, 4 runs (110 to 115 atoms): 728 to 1,212 s each on 16 vCPUs (AMD EPYC)."]}